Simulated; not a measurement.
{"material": "TaPt₂ on InP(110)", "family": "metallic compounds on III–V and II–VI semiconductors", "design": {"semiconductor": "InP", "face": "(110)", "contact": "TaPt2"}, "name": "TaPt₂ on InP(110)", "semiconductor": "InP", "semiconductor_face": "(110)", "contact": "TaPt2", "contact_structure": "relaxed from COD 1523693", "contact_space_group": "Cmcm", "spin": "none, so any magnetic order is left out", "terminating_element": null, "segregated_element": null, "method": "Periodic cells of alternating semiconductor and contact, each with two interfaces and its own orientation of the contact, which takes the strain. The learned potential PET-MAD chose each cell's endings and arrangement. Our DFT code then relaxed all but the semiconductor's middle in r²SCAN (PAW, 480 eV). A barrier joins r²SCAN's Fermi level to the bulk's HSE06 band edges through the electrostatic potential in that middle, with spin–orbit coupling in the valence edge. It and the interface energy are means of the cell's two interfaces. The interface energy is against the bulk semiconductor and the strained contact, whose strain energy is the learned potential's, at the chemical potentials given, which are in the middle of any range that is left free, and against the pure element for any added atoms. That with no reservoir has each cell at the potentials that favour it least, of those that the two crystals allow. A relaxation has settled once its forces are under 0.12 eV/Å and the next step promises under 0.03 eV, or once they are under 0.35 eV/Å and two steps have gained under 0.03 eV.", "check_against_measurements": {"summary": "This method failed its comparison with measurements on such contacts. Against 47 published barriers of cleanly laid contacts on III–V crystals, nearly all pure metals and two on an antimony-covered face, it was 0.30 eV off (root mean square), and 0.19 eV too low on average. The difference between two contacts on one crystal was 0.22 eV off, which is worse than the 0.17 eV of predicting none, though the difference between two semiconductors under one metal did beat that. These compounds, the ordered alloys and interface energies are unchecked. So these values are this method's, and aren't known to be a real contact's.", "properties": {}}, "notes": ["every interface is clean and at 0 K; the search lets the outer 3 to 4 Å of each crystal mix, which for a reactive metal can take up most or all of the contact, as that may be only 11 Å thick", "the search is short and can miss the lowest arrangement, and the barriers have no image lowering or band bending", "the k-mesh is shifted to leave out the zone's centre, so states at a band's very edge aren't sampled; a negative barrier means that the Fermi level lies in the band, and its size is rough", "VASP supplied the band edges' small steps from the k-mesh to the true extrema, and the spin–orbit shift"], "caution": "Some of these results are doubtful; see the notes after them.", "electron_barrier_eV": 0.16, "hole_barrier_eV": 1.18, "hse06_band_gap_eV": 1.34, "interface_energy_J_per_m2": 1.01, "interface_energy_with_no_reservoir_J_per_m2": 1.16, "values_are": "means over the cells", "cells_without_a_result": 0, "barrier_standard_error_eV": 0.1, "barrier_standard_error_is": "from the 0.14 eV by which such a contact's cells usually scatter", "chemical_potentials_against_the_elements_eV": {"In": -0.38, "P": -0.38, "Ta": -1.23, "Pt": -0.61}, "cells": [{"contact_face": "(001)", "contact_strains_percent": [-1.0, -1.8], "area_angstrom2": 98.6, "formula": "In48P48Pt62Ta30", "electron_barrier_eV": 0.16, "hole_barrier_eV": 1.18, "interface_energy_J_per_m2": 0.94, "rough_electron_barriers_at_the_semiconductors_upper_and_lower_faces_from_the_field_in_its_middle_eV": [0.25, 0.07], "k_mesh": [4, 2, 1], "largest_force_eV_per_angstrom": 0.119, "relaxation_settled": true, "thickest_mixed_layer_angstrom": 0.3, "contact_atoms": 92, "contact_atoms_over_3.6_angstrom_from_the_semiconductors": 60, "structure_from_the_learned_potential": {"lattice_angstrom": [[-8.349, 0.0, 0.0], [-4.174, -11.807, 0.0], [2.088, -4.644, 39.935]], "species": ["Pt", "Pt", "Ta", "Pt", "Ta", "Pt", "Ta", "Pt", "Ta", "Ta", "Pt", "Pt", "Pt", "Pt", "Pt", "Pt", "Pt", "Pt", "Ta", "Pt", "Pt", "Ta", "Ta", "Ta", "Pt", "Pt", "Ta", "Pt", "Pt", "Pt", "P", "P", "P", "Pt", "In", "In", "In", "In", "P", "In", "In", "In", "P", "P", "P", "P", "In", "P", "P", "P", "In", "In", "In", "In", "P", "In", "In", "In", "In", "P", "P", "P", "P", "In", "In", "In", "In", "P", "P", "P", "P", "In", "In", "In", "In", "P", "P", "P", "P", "In", "In", "In", "In", "P", "P", "P", "P", "In", "In", "In", "In", "P", "P", "P", "P", "In", "In", "In", "In", "P", "P", "P", "P", "In", "In", "P", "In", "P", "P", "In", "P", "P", "P", "P", "In", "In", "In", "P", "In", "P", "In", "In", "In", "Pt", "In", "P", "P", "P", "Pt", "Pt", "Pt", "Ta", "Pt", "Ta", "Ta", "Ta", "Pt", "Pt", "Ta", "Pt", "Pt", "Pt", "Pt", "Pt", "Pt", "Pt", "Ta", "Pt", "Pt", "Ta", "Ta", "Pt", "Ta", "Pt", "Pt", "Ta", "Pt", "Pt", "Ta", "Ta", "Ta", "Ta", "Ta", "Pt", "Pt", "Pt", "Pt", "Pt", "Pt", "Pt", "Pt", "Pt", "Pt", "Ta", "Ta", "Ta", "Ta", "Ta", "Pt", "Pt", "Pt", "Pt", "Pt", "Pt", "Pt", "Pt", "Pt", "Pt"], "cartesian_positions_angstrom": [[-0.769, -0.683, -16.652], [-3.466, -0.701, -16.624], [-6.288, -0.679, -16.563], [-9.137, -5.461, -16.237], [-6.272, -5.387, -16.273], [-4.93, -7.807, -16.567], [-10.473, -7.824, -16.473], [-7.652, -7.814, -16.563], [-2.115, -3.09, -16.246], [-6.292, -10.122, -16.19], [-3.504, -5.434, -16.134], [-7.663, -3.033, -16.147], [-4.897, -3.031, -16.067], [-11.854, -10.162, -16.046], [-9.088, -10.159, -16.017], [-4.914, -0.702, -14.249], [-7.696, -0.672, -14.249], [-7.644, -5.359, -13.965], [-2.146, -0.674, -14.207], [-3.516, -7.834, -14.131], [-9.088, -7.811, -14.106], [-6.291, -7.715, -14.079], [-2.104, -5.459, -13.85], [-6.329, -2.939, -13.828], [-9.191, -2.942, -13.769], [-4.898, -5.386, -13.737], [-10.481, -10.118, -13.69], [-4.906, -10.198, -13.56], [-7.697, -10.186, -13.557], [-3.538, -2.88, -13.168], [-6.287, -9.086, -12.056], [-5.208, -4.082, -11.77], [-1.683, -3.979, -11.807], [-7.574, -3.818, -11.629], [-8.532, -6.556, -11.693], [-3.687, -6.604, -11.622], [-4.135, -0.396, -11.66], [-8.194, -0.236, -11.644], [-10.29, -10.51, -11.258], [-2.095, -2.96, -9.414], [-6.347, -2.937, -9.405], [-6.26, -8.846, -9.455], [-4.185, -1.525, -9.368], [-8.42, -1.39, -9.381], [-8.376, -7.428, -9.328], [-4.101, -7.484, -9.312], [-10.391, -8.998, -9.265], [-2.066, -4.439, -7.333], [-6.287, -10.31, -7.361], [-6.245, -4.422, -7.329], [-4.157, -0.037, -7.308], [-4.16, -5.889, -7.295], [-8.325, -5.886, -7.283], [-4.215, -11.784, -7.274], [-10.426, -10.416, -7.198], [-6.262, -2.952, -5.218], [-2.087, -2.952, -5.218], [-6.262, -8.855, -5.218], [-10.436, -8.855, -5.218], [-8.349, -7.38, -5.218], [-4.174, -7.38, -5.218], [-4.174, -1.476, -5.218], [-8.349, -1.476, -5.218], [-4.174, 0.0, -3.131], [0.0, 0.0, -3.131], [-4.174, -5.904, -3.131], [-8.349, -5.904, -3.131], [-6.262, -4.428, -3.131], [-2.087, -4.428, -3.131], [-6.262, -10.331, -3.131], [-10.436, -10.331, -3.131], [-6.262, -8.855, -1.044], [-10.436, -8.855, -1.044], [-2.087, -2.952, -1.044], [-6.262, -2.952, -1.044], [-4.174, -1.476, -1.044], [-8.349, -1.476, -1.044], [-4.174, -7.38, -1.044], [-8.349, -7.38, -1.044], [-4.174, -5.904, 1.044], [-8.349, -5.904, 1.044], [0.0, 0.0, 1.044], [-4.174, 0.0, 1.044], [-6.262, -10.331, 1.044], [-10.436, -10.331, 1.044], [-2.087, -4.428, 1.044], [-6.262, -4.428, 1.044], [-2.087, -2.952, 3.131], [-6.262, -2.952, 3.131], [-10.436, -8.855, 3.131], [-6.262, -8.855, 3.131], [-4.174, -7.38, 3.131], [-8.349, -7.38, 3.131], [-8.349, -1.476, 3.131], [-4.174, -1.476, 3.131], [0.0, 0.0, 5.218], [-4.174, 0.0, 5.218], [-8.349, -5.904, 5.218], [-4.174, -5.904, 5.218], [-2.087, -4.428, 5.218], [-6.262, -4.428, 5.218], [-10.436, -10.331, 5.218], [-6.262, -10.331, 5.218], [-2.102, -2.901, 7.247], [-6.262, -2.949, 7.28], [-4.191, -1.462, 7.275], [-10.456, -8.876, 7.329], [-8.349, -1.49, 7.302], [-8.349, -7.43, 7.308], [-6.25, -8.888, 7.339], [-4.178, -7.383, 7.338], [-2.029, -4.363, 9.298], [-6.334, -4.464, 9.306], [-10.499, -10.412, 9.392], [-4.199, -0.004, 9.367], [-4.17, -5.815, 9.353], [-8.391, -6.014, 9.425], [-6.268, -10.372, 9.44], [-8.394, -0.113, 9.445], [-4.239, -1.505, 11.366], [-6.229, -3.203, 11.511], [-2.208, -3.155, 11.542], [-10.861, -9.499, 11.742], [-9.51, -7.038, 11.645], [-5.75, -9.344, 11.755], [-7.144, -7.002, 11.831], [-3.365, -6.438, 11.769], [-8.362, -1.424, 11.845], [-6.876, -5.214, 13.362], [-6.984, -0.477, 13.548], [-1.379, -0.507, 13.587], [-4.191, -0.519, 13.675], [-2.812, -7.604, 13.905], [-4.179, -5.172, 13.722], [-8.328, -7.719, 13.978], [-8.345, -2.911, 13.956], [-9.661, -5.179, 13.699], [-6.985, -10.054, 14.155], [-4.195, -9.994, 14.156], [-9.731, -10.028, 14.18], [-5.565, -7.586, 14.098], [-2.81, -2.878, 14.167], [-5.596, -2.888, 14.182], [-5.581, -0.593, 15.996], [-2.832, -0.595, 16.016], [-5.601, -5.292, 16.002], [-8.387, -0.608, 16.131], [-9.767, -7.669, 16.376], [-2.869, -5.296, 16.021], [-8.394, -5.3, 16.095], [-4.203, -7.668, 16.386], [-7.029, -7.646, 16.452], [-8.374, -10.036, 16.513], [-5.565, -10.059, 16.58], [-11.201, -10.068, 16.569], [-4.219, -2.924, 16.478], [-7.034, -2.944, 16.535], [-1.395, -2.937, 16.555], [-4.21, -5.326, 18.538], [-8.387, -7.697, 18.818], [-4.201, -10.051, 18.895], [-4.204, -0.623, 18.594], [-8.383, -2.972, 18.866], [-5.56, -7.677, 18.883], [-9.735, -10.082, 18.943], [-1.39, -0.617, 18.484], [-5.572, -2.976, 18.963], [-9.738, -5.327, 18.425], [-2.837, -7.675, 18.877], [-7.025, -10.079, 18.972], [-7.018, -0.623, 18.478], [-2.84, -2.979, 18.975], [-7.024, -5.325, 18.458], [-4.197, -7.712, 21.272], [-8.386, -10.073, 21.296], [-8.38, -0.647, 21.025], [-4.207, -2.985, 21.302], [-8.382, -5.341, 20.963], [-2.841, -5.344, 20.877], [-7.022, -7.691, 21.337], [-11.178, -10.099, 21.346], [-2.844, -0.642, 20.932], [-7.017, -2.994, 21.413], [-5.561, -5.345, 20.878], [-9.748, -7.689, 21.336], [-5.548, -10.098, 21.347], [-5.564, -0.642, 20.932], [-1.398, -2.997, 21.426]]}, "structure_relaxed_in_r2scan": {"lattice_angstrom": [[-8.349, 0.0, 0.0], [-4.174, -11.807, 0.0], [1.984, -4.525, 39.942]], "species": ["Pt", "Pt", "Ta", "Pt", "Ta", "Pt", "Ta", "Pt", "Ta", "Ta", "Pt", "Pt", "Pt", "Pt", "Pt", "Pt", "Pt", "Pt", "Ta", "Pt", "Pt", "Ta", "Ta", "Ta", "Pt", "Pt", "Ta", "Pt", "Pt", "Pt", "P", "P", "P", "Pt", "In", "In", "In", "In", "P", "In", "In", "In", "P", "P", "P", "P", "In", "P", "P", "P", "In", "In", "In", "In", "P", "In", "In", "In", "In", "P", "P", "P", "P", "In", "In", "In", "In", "P", "P", "P", "P", "In", "In", "In", "In", "P", "P", "P", "P", "In", "In", "In", "In", "P", "P", "P", "P", "In", "In", "In", "In", "P", "P", "P", "P", "In", "In", "In", "In", "P", "P", "P", "P", "In", "In", "P", "In", "P", "P", "In", "P", "P", "P", "P", "In", "In", "In", "P", "In", "P", "In", "In", "In", "Pt", "In", "P", "P", "P", "Pt", "Pt", "Pt", "Ta", "Pt", "Ta", "Ta", "Ta", "Pt", "Pt", "Ta", "Pt", "Pt", "Pt", "Pt", "Pt", "Pt", "Pt", "Ta", "Pt", "Pt", "Ta", "Ta", "Pt", "Ta", "Pt", "Pt", "Ta", "Pt", "Pt", "Ta", "Ta", "Ta", "Ta", "Ta", "Pt", "Pt", "Pt", "Pt", "Pt", "Pt", "Pt", "Pt", "Pt", "Pt", "Ta", "Ta", "Ta", "Ta", "Ta", "Pt", "Pt", "Pt", "Pt", "Pt", "Pt", "Pt", "Pt", "Pt", "Pt"], "cartesian_positions_angstrom": [[-0.666, -0.702, -16.583], [-3.361, -0.713, -16.572], [-6.176, -0.686, -16.533], [-9.036, -5.443, -16.368], [-6.167, -5.412, -16.381], [-4.835, -7.839, -16.482], [-10.354, -7.833, -16.444], [-7.546, -7.824, -16.496], [-2.014, -3.093, -16.245], [-6.18, -10.173, -16.215], [-3.392, -5.479, -16.246], [-7.552, -3.058, -16.167], [-4.804, -3.074, -16.18], [-11.727, -10.18, -16.029], [-8.982, -10.171, -16.02], [-4.793, -0.682, -14.214], [-7.564, -0.691, -14.214], [-7.536, -5.432, -14.094], [-2.021, -0.725, -14.171], [-3.378, -7.871, -14.082], [-8.992, -7.846, -14.06], [-6.192, -7.74, -14.064], [-1.986, -5.487, -13.957], [-6.17, -2.973, -13.896], [-8.992, -2.961, -13.717], [-4.79, -5.448, -13.851], [-10.36, -10.142, -13.639], [-4.8, -10.228, -13.559], [-7.557, -10.212, -13.544], [-3.412, -2.981, -13.544], [-6.15, -9.127, -12.018], [-4.866, -4.053, -11.858], [-1.362, -4.14, -11.815], [-7.246, -4.039, -11.709], [-8.231, -6.64, -11.707], [-3.681, -6.559, -11.65], [-4.195, -0.323, -11.631], [-8.172, -0.289, -11.622], [-10.358, -10.48, -11.178], [-2.142, -3.037, -9.55], [-6.459, -2.956, -9.438], [-6.201, -8.847, -9.398], [-4.229, -1.579, -9.423], [-8.515, -1.396, -9.371], [-8.331, -7.448, -9.31], [-4.079, -7.422, -9.315], [-10.388, -8.943, -9.202], [-2.064, -4.403, -7.36], [-6.297, -10.333, -7.329], [-6.255, -4.401, -7.319], [-4.164, -0.074, -7.354], [-4.152, -5.848, -7.286], [-8.329, -5.867, -7.288], [-4.224, -11.79, -7.282], [-10.428, -10.431, -7.191], [-6.262, -2.952, -5.218], [-2.087, -2.952, -5.218], [-6.262, -8.855, -5.218], [-10.436, -8.855, -5.218], [-8.349, -7.38, -5.218], [-4.174, -7.38, -5.218], [-4.174, -1.476, -5.218], [-8.349, -1.476, -5.218], [-4.174, 0.0, -3.131], [0.0, 0.0, -3.131], [-4.174, -5.904, -3.131], [-8.349, -5.904, -3.131], [-6.262, -4.428, -3.131], [-2.087, -4.428, -3.131], [-6.262, -10.331, -3.131], [-10.436, -10.331, -3.131], [-6.262, -8.855, -1.044], [-10.436, -8.855, -1.044], [-2.087, -2.952, -1.044], [-6.262, -2.952, -1.044], [-4.174, -1.476, -1.044], [-8.349, -1.476, -1.044], [-4.174, -7.38, -1.044], [-8.349, -7.38, -1.044], [-4.174, -5.904, 1.044], [-8.349, -5.904, 1.044], [0.0, 0.0, 1.044], [-4.174, 0.0, 1.044], [-6.262, -10.331, 1.044], [-10.436, -10.331, 1.044], [-2.087, -4.428, 1.044], [-6.262, -4.428, 1.044], [-2.087, -2.952, 3.131], [-6.262, -2.952, 3.131], [-10.436, -8.855, 3.131], [-6.262, -8.855, 3.131], [-4.174, -7.38, 3.131], [-8.349, -7.38, 3.131], [-8.349, -1.476, 3.131], [-4.174, -1.476, 3.131], [0.0, 0.0, 5.218], [-4.174, 0.0, 5.218], [-8.349, -5.904, 5.218], [-4.174, -5.904, 5.218], [-2.087, -4.428, 5.218], [-6.262, -4.428, 5.218], [-10.436, -10.331, 5.218], [-6.262, -10.331, 5.218], [-2.094, -2.912, 7.272], [-6.246, -2.932, 7.283], [-4.176, -1.458, 7.279], [-10.444, -8.87, 7.326], [-8.343, -1.49, 7.305], [-8.341, -7.419, 7.315], [-6.244, -8.883, 7.334], [-4.173, -7.383, 7.337], [-2.047, -4.39, 9.323], [-6.317, -4.441, 9.32], [-10.478, -10.407, 9.365], [-4.181, -0.011, 9.392], [-4.184, -5.842, 9.377], [-8.358, -5.994, 9.442], [-6.253, -10.372, 9.415], [-8.375, -0.098, 9.444], [-4.22, -1.537, 11.377], [-6.2, -3.23, 11.548], [-2.234, -3.266, 11.606], [-10.868, -9.43, 11.676], [-9.552, -6.947, 11.695], [-5.738, -9.332, 11.691], [-7.142, -6.926, 11.847], [-3.425, -6.372, 11.863], [-8.357, -1.307, 11.902], [-6.886, -5.129, 13.443], [-6.976, -0.402, 13.613], [-1.382, -0.433, 13.632], [-4.181, -0.444, 13.697], [-2.799, -7.52, 13.971], [-4.18, -5.083, 13.856], [-8.342, -7.646, 13.992], [-8.339, -2.84, 13.992], [-9.637, -5.108, 13.842], [-6.982, -9.985, 14.072], [-4.177, -9.911, 14.081], [-9.704, -9.959, 14.093], [-5.572, -7.524, 14.041], [-2.803, -2.812, 14.203], [-5.574, -2.82, 14.198], [-5.564, -0.542, 16.046], [-2.832, -0.541, 16.056], [-5.581, -5.238, 16.138], [-8.374, -0.551, 16.215], [-9.752, -7.64, 16.436], [-2.862, -5.255, 16.158], [-8.383, -5.249, 16.189], [-4.201, -7.608, 16.384], [-7.026, -7.586, 16.405], [-8.36, -9.991, 16.432], [-5.556, -10.0, 16.469], [-11.204, -10.014, 16.445], [-4.206, -2.869, 16.506], [-7.053, -2.894, 16.502], [-1.387, -2.884, 16.573], [-4.202, -5.251, 18.613], [-8.369, -7.596, 18.814], [-4.194, -9.959, 18.811], [-4.199, -0.532, 18.647], [-8.369, -2.877, 18.89], [-5.565, -7.593, 18.863], [-9.729, -9.972, 18.815], [-1.384, -0.525, 18.562], [-5.564, -2.888, 18.948], [-9.723, -5.225, 18.532], [-2.836, -7.589, 18.88], [-7.02, -9.978, 18.858], [-7.008, -0.525, 18.575], [-2.844, -2.875, 18.973], [-7.014, -5.229, 18.565], [-4.192, -7.598, 21.251], [-8.38, -9.952, 21.209], [-8.371, -0.525, 21.079], [-4.2, -2.871, 21.314], [-8.372, -5.231, 21.014], [-2.836, -5.214, 20.963], [-7.003, -7.581, 21.336], [-11.166, -9.963, 21.218], [-2.835, -0.528, 21.005], [-7.005, -2.872, 21.395], [-5.55, -5.229, 20.977], [-9.725, -7.569, 21.311], [-5.545, -9.969, 21.222], [-5.555, -0.526, 21.016], [-1.383, -2.876, 21.41]]}}, {"contact_face": "(001)", "contact_strains_percent": [0.0, -2.8], "area_angstrom2": 98.6, "formula": "In48P48Pt64Ta30", "electron_barrier_eV": 0.16, "hole_barrier_eV": 1.18, "interface_energy_J_per_m2": 1.07, "rough_electron_barriers_at_the_semiconductors_upper_and_lower_faces_from_the_field_in_its_middle_eV": [0.27, 0.04], "k_mesh": [4, 2, 1], "largest_force_eV_per_angstrom": 0.113, "relaxation_settled": true, "thickest_mixed_layer_angstrom": 0.2, "contact_atoms": 94, "contact_atoms_over_3.6_angstrom_from_the_semiconductors": 60, "structure_from_the_learned_potential": {"lattice_angstrom": [[-8.349, 0.0, 0.0], [-4.174, -11.807, 0.0], [0.405, 0.532, 40.027]], "species": ["Pt", "Pt", "Pt", "Pt", "Ta", "Ta", "Ta", "Ta", "Ta", "Pt", "Pt", "Pt", "Pt", "Pt", "Pt", "Pt", "Pt", "Pt", "Ta", "Pt", "Pt", "Ta", "Ta", "Pt", "Pt", "Ta", "Ta", "Pt", "Pt", "Pt", "P", "P", "P", "Pt", "Pt", "In", "In", "In", "P", "In", "P", "In", "In", "In", "In", "P", "P", "P", "P", "P", "P", "In", "In", "In", "P", "In", "In", "In", "In", "In", "P", "P", "P", "P", "In", "In", "In", "In", "P", "P", "P", "P", "In", "In", "In", "In", "P", "P", "P", "P", "In", "In", "In", "In", "P", "P", "P", "P", "In", "In", "In", "In", "P", "P", "P", "P", "In", "In", "In", "In", "P", "P", "P", "P", "In", "In", "P", "In", "P", "In", "P", "P", "P", "P", "In", "In", "P", "In", "In", "P", "P", "In", "In", "In", "In", "Pt", "Pt", "P", "P", "P", "Pt", "Pt", "Pt", "Pt", "Ta", "Ta", "Pt", "Pt", "Ta", "Ta", "Ta", "Pt", "Pt", "Pt", "Pt", "Pt", "Pt", "Pt", "Pt", "Pt", "Pt", "Pt", "Pt", "Ta", "Ta", "Pt", "Ta", "Ta", "Ta", "Pt", "Ta", "Ta", "Ta", "Ta", "Ta", "Pt", "Pt", "Pt", "Pt", "Pt", "Pt", "Pt", "Pt", "Pt", "Pt", "Ta", "Ta", "Ta", "Ta", "Ta", "Pt", "Pt", "Pt", "Pt", "Pt", "Pt", "Pt", "Pt", "Pt", "Pt"], "cartesian_positions_angstrom": [[-5.64, -7.611, -16.575], [-7.052, -9.895, -16.51], [-7.023, -0.462, -16.52], [-2.833, -2.79, -16.488], [-4.236, -5.216, -16.498], [-8.396, -2.865, -16.434], [-8.443, -7.582, -16.409], [-4.266, -9.951, -16.32], [-4.254, -0.485, -16.417], [-6.991, -5.187, -16.318], [-9.824, -5.253, -16.3], [-9.879, -9.942, -16.401], [-1.456, -0.499, -16.248], [-5.639, -2.858, -16.238], [-2.891, -7.575, -16.086], [-3.655, -4.021, -14.202], [-4.96, -6.419, -14.183], [-7.718, -11.112, -14.144], [-6.391, -8.697, -14.129], [-7.738, -1.677, -14.092], [-7.754, -6.408, -13.981], [-10.519, -11.119, -14.039], [-2.212, -1.699, -13.98], [-9.125, -3.981, -13.92], [-9.242, -8.683, -14.004], [-10.529, -6.296, -13.874], [-6.373, -4.014, -13.867], [-4.975, -11.081, -13.818], [-4.99, -1.616, -13.75], [-3.623, -8.648, -13.256], [-1.908, -4.606, -11.882], [-5.34, -9.714, -11.934], [-10.177, -9.717, -11.875], [-7.679, -9.326, -11.8], [-3.328, -2.76, -11.75], [-7.961, -0.524, -11.684], [-4.268, -0.099, -11.592], [-4.18, -6.194, -11.573], [-6.155, -4.52, -11.401], [-8.131, -6.168, -11.358], [-4.138, -1.481, -9.446], [-1.958, -2.969, -9.448], [-6.382, -8.888, -9.421], [-6.185, -3.012, -9.368], [-10.53, -8.865, -9.412], [-8.238, -1.495, -9.379], [-4.258, -7.422, -9.334], [-8.446, -7.389, -9.189], [-2.114, -4.393, -7.346], [-10.422, -10.358, -7.338], [-6.247, -10.354, -7.339], [-4.153, -0.014, -7.308], [-8.334, 0.001, -7.295], [-4.179, -5.915, -7.298], [-6.248, -4.434, -7.267], [-8.372, -5.829, -7.216], [-6.262, -2.952, -5.218], [-2.087, -2.952, -5.218], [-6.262, -8.855, -5.218], [-10.436, -8.855, -5.218], [-8.349, -7.38, -5.218], [-4.174, -7.38, -5.218], [-4.174, -1.476, -5.218], [-8.349, -1.476, -5.218], [-4.174, 0.0, -3.131], [0.0, 0.0, -3.131], [-4.174, -5.904, -3.131], [-8.349, -5.904, -3.131], [-6.262, -4.428, -3.131], [-2.087, -4.428, -3.131], [-6.262, -10.331, -3.131], [-10.436, -10.331, -3.131], [-6.262, -8.855, -1.044], [-10.436, -8.855, -1.044], [-2.087, -2.952, -1.044], [-6.262, -2.952, -1.044], [-4.174, -1.476, -1.044], [-8.349, -1.476, -1.044], [-4.174, -7.38, -1.044], [-8.349, -7.38, -1.044], [-4.174, -5.904, 1.044], [-8.349, -5.904, 1.044], [0.0, 0.0, 1.044], [-4.174, 0.0, 1.044], [-6.262, -10.331, 1.044], [-10.436, -10.331, 1.044], [-2.087, -4.428, 1.044], [-6.262, -4.428, 1.044], [-2.087, -2.952, 3.131], [-6.262, -2.952, 3.131], [-10.436, -8.855, 3.131], [-6.262, -8.855, 3.131], [-4.174, -7.38, 3.131], [-8.349, -7.38, 3.131], [-8.349, -1.476, 3.131], [-4.174, -1.476, 3.131], [0.0, 0.0, 5.218], [-4.174, 0.0, 5.218], [-8.349, -5.904, 5.218], [-4.174, -5.904, 5.218], [-2.087, -4.428, 5.218], [-6.262, -4.428, 5.218], [-10.436, -10.331, 5.218], [-6.262, -10.331, 5.218], [-6.241, -8.764, 7.214], [-10.436, -8.838, 7.275], [-8.359, -7.37, 7.284], [-6.279, -2.977, 7.308], [-8.367, -1.527, 7.316], [-2.116, -2.985, 7.317], [-4.192, -1.513, 7.328], [-4.149, -7.324, 7.366], [-6.18, -10.306, 9.198], [-10.369, -10.381, 9.273], [-8.29, -0.001, 9.347], [-4.058, -0.026, 9.386], [-6.346, -4.479, 9.392], [-8.39, -6.027, 9.444], [-4.265, -5.921, 9.501], [-2.073, -4.469, 9.456], [-8.479, -7.559, 11.483], [-6.503, -9.223, 11.457], [-10.538, -9.176, 11.496], [-6.596, -3.294, 11.603], [-1.903, -3.115, 11.603], [-2.714, -0.518, 11.722], [-2.93, -5.739, 11.814], [-8.58, -0.809, 11.837], [-5.08, -0.893, 11.854], [-4.394, -7.601, 11.975], [-11.014, -11.537, 13.111], [-9.606, -4.583, 13.848], [-5.442, -2.191, 13.879], [-5.362, -11.617, 13.926], [-8.203, -6.91, 13.925], [-8.22, -2.234, 13.938], [-6.837, -4.561, 13.982], [-5.463, -6.917, 13.975], [-3.997, -9.272, 14.035], [-8.191, -11.624, 14.001], [-4.041, -4.557, 14.005], [-2.669, -2.156, 14.082], [-9.623, -9.383, 14.075], [-6.827, -9.29, 14.101], [-2.604, -6.913, 14.193], [-7.23, -1.213, 16.2], [-4.448, -1.182, 16.292], [-4.411, -10.636, 16.384], [-8.55, -8.259, 16.312], [-8.583, -3.569, 16.327], [-7.18, -5.959, 16.372], [-4.405, -5.886, 16.342], [-3.044, -8.329, 16.462], [-5.882, -3.531, 16.402], [-10.013, -5.911, 16.446], [-3.028, -3.602, 16.362], [-1.67, -1.171, 16.398], [-5.848, -8.273, 16.425], [-10.061, -10.64, 16.391], [-7.203, -10.713, 16.441], [-8.1, -2.266, 18.736], [-8.113, -11.729, 18.787], [-3.915, -9.35, 18.862], [-8.109, -6.975, 18.812], [-3.927, -4.616, 18.75], [-5.369, -2.268, 18.798], [-5.372, -11.69, 18.838], [-9.56, -9.352, 18.72], [-5.381, -6.985, 18.742], [-9.561, -4.621, 18.839], [-6.759, -4.57, 18.821], [-2.566, -2.195, 18.763], [-10.934, -11.673, 18.73], [-6.768, -9.287, 18.789], [-10.917, -6.942, 18.884], [-5.836, -3.556, 21.23], [-1.652, -1.196, 21.198], [-10.016, -10.639, 21.164], [-5.835, -8.296, 21.15], [-10.002, -5.925, 21.288], [-8.555, -3.567, 21.228], [-4.411, -1.212, 21.255], [-4.399, -10.627, 21.325], [-8.569, -8.287, 21.19], [-4.368, -5.906, 21.087], [-7.209, -1.254, 21.122], [-7.205, -10.723, 21.157], [-11.369, -8.314, 21.363], [-7.175, -5.977, 21.243], [-3.003, -3.604, 21.139]]}, "structure_relaxed_in_r2scan": {"lattice_angstrom": [[-8.349, 0.0, 0.0], [-4.174, -11.807, 0.0], [0.081, 0.521, 40.179]], "species": ["Pt", "Pt", "Pt", "Pt", "Ta", "Ta", "Ta", "Ta", "Ta", "Pt", "Pt", "Pt", "Pt", "Pt", "Pt", "Pt", "Pt", "Pt", "Ta", "Pt", "Pt", "Ta", "Ta", "Pt", "Pt", "Ta", "Ta", "Pt", "Pt", "Pt", "P", "P", "P", "Pt", "Pt", "In", "In", "In", "P", "In", "P", "In", "In", "In", "In", "P", "P", "P", "P", "P", "P", "In", "In", "In", "P", "In", "In", "In", "In", "In", "P", "P", "P", "P", "In", "In", "In", "In", "P", "P", "P", "P", "In", "In", "In", "In", "P", "P", "P", "P", "In", "In", "In", "In", "P", "P", "P", "P", "In", "In", "In", "In", "P", "P", "P", "P", "In", "In", "In", "In", "P", "P", "P", "P", "In", "In", "P", "In", "P", "In", "P", "P", "P", "P", "In", "In", "P", "In", "In", "P", "P", "In", "In", "In", "In", "Pt", "Pt", "P", "P", "P", "Pt", "Pt", "Pt", "Pt", "Ta", "Ta", "Pt", "Pt", "Ta", "Ta", "Ta", "Pt", "Pt", "Pt", "Pt", "Pt", "Pt", "Pt", "Pt", "Pt", "Pt", "Pt", "Pt", "Ta", "Ta", "Pt", "Ta", "Ta", "Ta", "Pt", "Ta", "Ta", "Ta", "Ta", "Ta", "Pt", "Pt", "Pt", "Pt", "Pt", "Pt", "Pt", "Pt", "Pt", "Pt", "Ta", "Ta", "Ta", "Ta", "Ta", "Pt", "Pt", "Pt", "Pt", "Pt", "Pt", "Pt", "Pt", "Pt", "Pt"], "cartesian_positions_angstrom": [[-5.575, -7.573, -16.526], [-6.988, -9.85, -16.486], [-6.93, -0.418, -16.509], [-2.789, -2.717, -16.517], [-4.217, -5.145, -16.522], [-8.357, -2.806, -16.452], [-8.395, -7.516, -16.447], [-4.194, -9.887, -16.383], [-4.195, -0.44, -16.43], [-6.932, -5.129, -16.369], [-9.772, -5.205, -16.356], [-9.81, -9.884, -16.373], [-1.364, -0.447, -16.281], [-5.596, -2.797, -16.272], [-2.83, -7.529, -16.136], [-3.583, -3.97, -14.249], [-4.896, -6.351, -14.189], [-7.648, -11.086, -14.145], [-6.343, -8.622, -14.112], [-7.669, -1.631, -14.076], [-7.695, -6.35, -14.064], [-10.449, -11.066, -14.052], [-2.145, -1.654, -14.027], [-9.071, -3.941, -14.014], [-9.169, -8.631, -13.972], [-10.492, -6.249, -13.931], [-6.317, -3.95, -13.876], [-4.894, -11.016, -13.905], [-4.946, -1.564, -13.792], [-3.581, -8.596, -13.33], [-1.814, -4.581, -11.906], [-5.229, -9.746, -11.935], [-10.087, -9.689, -11.896], [-7.59, -9.403, -11.814], [-3.302, -2.785, -11.786], [-7.939, -0.433, -11.694], [-4.164, -0.151, -11.584], [-4.102, -6.193, -11.593], [-6.11, -4.537, -11.407], [-8.076, -6.235, -11.419], [-4.177, -1.505, -9.423], [-1.983, -2.972, -9.466], [-6.374, -8.887, -9.416], [-6.24, -3.019, -9.383], [-10.529, -8.868, -9.432], [-8.273, -1.472, -9.41], [-4.252, -7.417, -9.35], [-8.447, -7.388, -9.217], [-2.116, -4.389, -7.346], [-10.414, -10.349, -7.34], [-6.24, -10.352, -7.326], [-4.144, -0.012, -7.31], [-8.32, 0.003, -7.301], [-4.185, -5.911, -7.314], [-6.262, -4.433, -7.272], [-8.377, -5.837, -7.239], [-6.262, -2.952, -5.218], [-2.087, -2.952, -5.218], [-6.262, -8.855, -5.218], [-10.436, -8.855, -5.218], [-8.349, -7.38, -5.218], [-4.174, -7.38, -5.218], [-4.174, -1.476, -5.218], [-8.349, -1.476, -5.218], [-4.174, 0.0, -3.131], [0.0, 0.0, -3.131], [-4.174, -5.904, -3.131], [-8.349, -5.904, -3.131], [-6.262, -4.428, -3.131], [-2.087, -4.428, -3.131], [-6.262, -10.331, -3.131], [-10.436, -10.331, -3.131], [-6.262, -8.855, -1.044], [-10.436, -8.855, -1.044], [-2.087, -2.952, -1.044], [-6.262, -2.952, -1.044], [-4.174, -1.476, -1.044], [-8.349, -1.476, -1.044], [-4.174, -7.38, -1.044], [-8.349, -7.38, -1.044], [-4.174, -5.904, 1.044], [-8.349, -5.904, 1.044], [0.0, 0.0, 1.044], [-4.174, 0.0, 1.044], [-6.262, -10.331, 1.044], [-10.436, -10.331, 1.044], [-2.087, -4.428, 1.044], [-6.262, -4.428, 1.044], [-2.087, -2.952, 3.131], [-6.262, -2.952, 3.131], [-10.436, -8.855, 3.131], [-6.262, -8.855, 3.131], [-4.174, -7.38, 3.131], [-8.349, -7.38, 3.131], [-8.349, -1.476, 3.131], [-4.174, -1.476, 3.131], [0.0, 0.0, 5.218], [-4.174, 0.0, 5.218], [-8.349, -5.904, 5.218], [-4.174, -5.904, 5.218], [-2.087, -4.428, 5.218], [-6.262, -4.428, 5.218], [-10.436, -10.331, 5.218], [-6.262, -10.331, 5.218], [-6.223, -8.774, 7.257], [-10.444, -8.854, 7.315], [-8.354, -7.387, 7.29], [-6.279, -3.001, 7.344], [-8.326, -1.482, 7.313], [-2.072, -2.901, 7.244], [-4.2, -1.509, 7.31], [-4.139, -7.306, 7.378], [-6.2, -10.327, 9.24], [-10.39, -10.394, 9.347], [-8.311, -0.023, 9.412], [-4.059, -0.074, 9.415], [-6.306, -4.495, 9.445], [-8.382, -6.021, 9.446], [-4.118, -5.86, 9.526], [-1.99, -4.378, 9.288], [-8.609, -7.571, 11.499], [-6.717, -9.398, 11.546], [-10.697, -9.211, 11.591], [-6.711, -3.279, 11.631], [-2.199, -3.306, 11.587], [-2.865, -0.692, 11.805], [-3.105, -5.937, 12.013], [-8.698, -0.92, 11.872], [-5.232, -0.936, 11.936], [-4.668, -7.637, 12.014], [-11.175, -11.564, 13.242], [-9.742, -4.632, 13.861], [-5.59, -2.251, 13.955], [-5.531, -11.665, 13.966], [-8.341, -6.958, 13.949], [-8.409, -2.291, 14.048], [-7.005, -4.604, 13.996], [-5.616, -6.963, 14.089], [-4.192, -9.325, 14.165], [-8.363, -11.669, 14.077], [-4.22, -4.605, 14.12], [-2.806, -2.23, 14.163], [-9.785, -9.415, 14.156], [-6.962, -9.36, 14.213], [-2.763, -6.96, 14.407], [-7.635, -1.126, 16.335], [-4.887, -1.064, 16.334], [-4.816, -10.563, 16.437], [-8.965, -8.157, 16.376], [-8.977, -3.487, 16.443], [-7.592, -5.857, 16.453], [-4.817, -5.788, 16.437], [-3.472, -8.246, 16.65], [-6.228, -3.468, 16.471], [-10.358, -5.83, 16.59], [-3.426, -3.493, 16.496], [-2.044, -1.085, 16.496], [-6.233, -8.188, 16.534], [-10.415, -10.549, 16.492], [-7.628, -10.606, 16.604], [-8.273, -2.285, 18.86], [-8.285, -11.748, 18.927], [-4.111, -9.379, 18.996], [-8.274, -6.999, 18.904], [-4.099, -4.643, 18.887], [-5.493, -2.302, 18.848], [-5.446, -11.744, 18.951], [-9.666, -9.384, 18.827], [-5.486, -7.03, 18.861], [-9.662, -4.653, 18.985], [-6.878, -4.62, 18.922], [-2.698, -2.233, 18.881], [-11.037, -11.714, 18.842], [-6.868, -9.352, 18.947], [-11.041, -6.975, 18.998], [-6.227, -3.444, 21.337], [-2.045, -1.079, 21.321], [-10.398, -10.534, 21.308], [-6.233, -8.17, 21.298], [-10.396, -5.805, 21.394], [-9.017, -3.426, 21.382], [-4.872, -1.085, 21.369], [-4.836, -10.507, 21.456], [-9.03, -8.147, 21.328], [-4.82, -5.786, 21.246], [-7.638, -1.114, 21.264], [-7.651, -10.579, 21.327], [-11.799, -8.181, 21.45], [-7.608, -5.84, 21.368], [-3.457, -3.456, 21.28]]}}], "notes_on_the_results": {"notes": ["at electron barriers under 0.09 eV the Fermi level is inside r²SCAN's own conduction band, whose electrons may hold the barrier up", "the search could add or remove atoms at the chemical potentials given, as if from a reservoir, and the interface energy includes what that gained; had the two crystals been their only source, with pure elements left over, the same cells would give 1.16 J/m², or less if those elements reacted in turn"]}, "run_times": ["structure search with the learned potential PET-MAD, 2 runs (188 to 190 atoms): 1,186 to 1,341 s each on 16 vCPUs (AMD EPYC).", "r²SCAN relaxation in our DFT code, 2 runs (188 to 190 atoms): 960 to 1,032 s each on 16 vCPUs (AMD EPYC).", "r²SCAN single point in our DFT code (188 atoms): 372 s on 60 vCPUs (AMD EPYC).", "r²SCAN single point in our DFT code (190 atoms): 260 s on 60 vCPUs (AMD EPYC)."]}